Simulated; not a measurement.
{"material": "amorphous SiO₂/largely crystalline HfO₂ with an oxide layer of Tl, at 3.6×10¹⁴ cations/cm²", "family": "thinner and thicker dipole layers between amorphous silica and largely crystalline hafnia", "design": {"dopant": "Tl", "codopant": null, "share": 50, "cations": 4}, "added_cations_1e14_per_cm2": {"Tl": 3.63}, "method": "Learned potentials made this structure. NEP89 quenched the two films, and PET-MAD relaxed them, and then, with every mass set to 25 u, melted the middle of the stack at 5000 K, held it at 3200 K for 4.5 ps, cooled it to 1400 K in 9 ps and then to 100 K, and relaxed it. r²SCAN at 500 eV (PAW, Γ point, dipole correction) then relaxed it for up to 12 steps, towards 0.12 eV/Å. Atoms tagged 0 stayed where the potentials put them, and those tagged 2 moved as one body. The undoped stacks' and crystalline oxides' values were calculated beforehand in the DFT code, with the same PAW files. A threshold shift is the vacuum step of a blank, which is the same stack with a layer of HfO₂, less this stack's. The blank's layer has as many cations as this one. What HSE06 adds to the blank is taken from a blank with eight. No cell was tested for whether bonds still join the silica to the hafnia.", "check_against_measurements": "At this dose the method failed its check. With La, Al and Y, mean shifts from the blank were 0.165 V off, where predicting no shift gives 0.166, though the three came out in the measured order. From the stack with no layer, which wasn't the check's zero, they were 0.05 V off. The measured values were interpolated or scaled from other doses, and the other elements and quantities are unchecked at this one. No measured shift was compared for Tl.", "limits": "There is no silicon channel, gate metal or fixed charge, and the layer was put at the interface by hand. The potentials have no explicit long-range electrostatics. PET-MAD's energies favour large dipoles more than r²SCAN's do, so it probably exaggerates differences between layers. The slab's free faces can set its gap. The melt's height is fixed by an assumed volume for each oxide, which the added thickness mostly repeats.", "note": "This is one small glass. Its step scatters from glass to glass by 0.6 to 1.2 V, depending on the layer, so only the mean of many is a prediction. A state's shares are as the DFT code divides it among the atoms, and another division would give other shares.", "zero_of_the_shifts": "The blank only adds HfO₂ to HfO₂, which should shift nothing, yet its vacuum step lies 0.21 ± 0.05 V from that of the stack with no layer, for an unknown cause. So the zero of these shifts is unsure by about that much, and those from the blank were mostly more negative than the measured ones.", "threshold_shift_of_all_cells_V": {"mean": -0.675, "standard_error": 0.078, "cells": 127, "mean_from_the_stack_with_no_layer": -0.463}, "r2SCAN": {"vacuum_step_hafnia_less_silica_eV": -1.163, "slab_gap_eV": 3.393, "highest_filled_state_shares": {"Si": 0.03, "O": 0.65, "Hf": 0.02, "Tl": 0.3}, "lowest_empty_state_shares": {"Si": 0.0, "O": 0.38, "Hf": 0.61, "Tl": 0.01}, "threshold_shift_V": -0.277, "largest_force_left_eV_per_angstrom": 0.116, "dopants": {"Tl": {"effective_coordination_number": 4.93, "oxygen_bond_angstrom": 2.773, "share_of_its_oxygens_on_Si": 0.68, "share_of_its_oxygens_on_Hf": 0.55}}, "Si_O_Si_bridges": 44, "oxygens_on_one_Si": 8, "O_O_bonds": 0}, "structure_from_the_learned_potentials": {"cell_angstrom": [10.5, 10.5, 28.0], "elements": "Si Si Si O O Si O Si O O O O O Si O Si O Si O O O Si O O Si O O O O O Si Si Si O Si Si O Si O O O O Si O Si O O O O O Si Si O O O Si Si O O O Si O O Si O O O O O O O O O O Hf O Hf Hf Hf O O Hf O O O O O O Hf Hf O Hf Hf O O Hf Hf O O Hf Hf Hf O O O Hf O Hf O Hf Hf O O O O O Hf O O Hf O O O O O O O O O O Hf O O O O O Hf O O Hf O O O Hf O Tl O Tl Tl Tl", "tags": "011111111000010101011101111100100011001111100111110000000001000010010111211122221121122112212122121221212111221211121122111121211211222121222221111111", "positions_angstrom": [[6.223, 4.49, 6.638], [6.311, 4.604, 9.667], [8.311, 2.546, 10.784], [4.707, 3.157, 12.231], [0.386, 1.05, 11.671], [1.563, 5.701, 10.81], [0.848, 5.025, 9.533], [0.407, 7.393, 12.918], [0.411, 8.446, 11.649], [4.187, 0.811, 5.987], [7.568, 8.087, 6.089], [6.368, 3.982, 8.165], [7.666, 4.291, 5.89], [8.19, 8.518, 12.745], [9.73, 7.758, 7.57], [4.384, 1.578, 12.067], [4.166, 2.169, 8.181], [5.764, 0.985, 14.695], [9.373, 4.705, 7.824], [5.546, 1.706, 17.849], [2.828, 1.461, 12.399], [1.669, 0.312, 12.196], [4.89, 8.663, 6.442], [9.412, 7.686, 13.555], [8.59, 1.064, 13.399], [6.914, 6.072, 10.027], [6.47, 9.245, 10.485], [8.488, 2.331, 12.38], [3.679, 10.112, 8.28], [10.27, 10.38, 7.297], [7.243, 10.34, 9.515], [9.988, 9.17, 8.311], [6.169, 7.696, 6.898], [6.127, 0.39, 8.462], [6.997, 7.696, 10.062], [4.232, 4.614, 11.632], [9.416, 6.224, 5.54], [9.2, 7.764, 6.035], [9.596, 3.2, 10.052], [2.612, 4.628, 11.391], [7.122, 8.288, 13.948], [2.206, 7.136, 10.347], [1.519, 8.623, 10.434], [8.571, 9.499, 8.988], [10.389, 3.931, 8.836], [8.086, 7.722, 11.334], [7.888, 1.114, 10.216], [7.099, 3.58, 10.62], [2.435, 9.76, 11.121], [9.875, 1.355, 14.322], [9.216, 4.729, 6.194], [3.746, 9.859, 6.66], [6.428, 7.874, 8.521], [5.076, 3.48, 6.032], [2.205, 9.547, 6.12], [0.645, 10.102, 5.964], [0.906, 2.618, 6.295], [0.977, 9.071, 8.931], [0.717, 1.18, 5.492], [4.768, 4.675, 10.097], [3.995, 2.358, 6.561], [5.842, 6.102, 6.599], [2.51, 2.918, 6.169], [4.596, 0.791, 8.943], [4.642, 1.045, 10.54], [0.59, 2.769, 7.915], [10.373, 3.712, 5.618], [0.557, 5.992, 12.079], [10.183, 8.895, 5.269], [8.522, 10.103, 12.677], [5.598, 10.358, 15.871], [4.706, 5.778, 12.592], [9.756, 4.573, 20.909], [5.0, 2.303, 15.225], [9.878, 6.182, 18.334], [2.49, 6.882, 17.37], [1.007, 0.438, 21.202], [6.256, 8.347, 22.299], [2.752, 3.1, 22.301], [6.256, 9.82, 20.909], [2.257, 1.679, 15.791], [9.646, 9.974, 18.097], [6.255, 1.848, 20.716], [0.661, 0.482, 19.116], [4.349, 10.287, 19.0], [4.504, 1.803, 22.674], [1.006, 1.808, 22.674], [7.362, 1.206, 14.468], [6.671, 2.941, 18.903], [9.756, 3.102, 22.301], [2.757, 9.823, 20.915], [2.741, 5.01, 18.258], [6.253, 3.099, 22.3], [10.176, 9.325, 15.956], [1.006, 7.056, 22.675], [9.759, 8.351, 22.303], [6.098, 10.145, 17.821], [2.756, 1.851, 20.716], [6.177, 4.448, 17.81], [4.505, 0.436, 21.201], [4.503, 5.685, 21.194], [8.268, 7.896, 15.633], [6.259, 7.097, 20.712], [3.616, 4.342, 16.581], [8.002, 1.804, 22.672], [0.798, 0.479, 15.36], [8.024, 5.971, 19.072], [3.709, 2.422, 16.81], [8.007, 7.054, 22.668], [1.005, 5.69, 21.198], [6.212, 6.378, 18.259], [1.002, 4.25, 22.727], [7.861, 0.182, 19.006], [10.322, 4.323, 17.589], [2.155, 3.03, 18.303], [4.504, 4.245, 22.722], [1.125, 7.831, 16.216], [1.081, 5.691, 19.199], [9.762, 1.853, 20.717], [2.756, 8.349, 22.301], [2.273, 9.396, 16.948], [8.516, 2.829, 18.602], [0.078, 8.159, 18.242], [7.851, 9.153, 17.102], [8.004, 4.246, 22.723], [7.008, 6.667, 16.449], [9.758, 9.823, 20.914], [10.101, 1.244, 17.041], [4.403, 5.743, 19.104], [6.255, 4.57, 20.909], [3.227, 8.676, 18.541], [1.534, 10.162, 13.701], [4.507, 7.052, 22.668], [2.754, 7.1, 20.714], [9.766, 7.102, 20.715], [9.833, 6.685, 16.296], [8.004, 5.685, 21.196], [5.125, 8.198, 17.965], [2.752, 4.573, 20.912], [8.005, 0.435, 21.201], [4.508, 9.493, 22.726], [8.004, 9.495, 22.727], [1.008, 9.499, 22.731], [0.068, 2.485, 18.553], [5.217, 0.68, 13.158], [0.698, 3.177, 12.888], [1.368, 7.415, 14.223], [5.692, 4.765, 14.682], [8.752, 3.722, 15.829], [4.361, 8.122, 13.302]]}, "structure_after_r2SCAN": {"cell_angstrom": [10.5, 10.5, 28.0], "elements": "Si Si Si O O Si O Si O O O O O Si O Si O Si O O O Si O O Si O O O O O Si Si Si O Si Si O Si O O O O Si O Si O O O O O Si Si O O O Si Si O O O Si O O Si O O O O O O O O O O Hf O Hf Hf Hf O O Hf O O O O O O Hf Hf O Hf Hf O O Hf Hf O O Hf Hf Hf O O O Hf O Hf O Hf Hf O O O O O Hf O O Hf O O O O O O O O O O Hf O O O O O Hf O O Hf O O O Hf O Tl O Tl Tl Tl", "tags": "011111111000010101011101111100100011001111100111110000000001000010010111211122221121122112212122121221212111221211121122111121211211222121222221111111", "positions_angstrom": [[6.223, 4.49, 6.638], [6.258, 4.565, 9.674], [8.317, 2.546, 10.772], [4.669, 3.101, 12.248], [0.469, 1.007, 11.572], [1.572, 5.653, 10.729], [0.916, 5.006, 9.421], [0.368, 7.282, 12.765], [0.413, 8.381, 11.553], [4.187, 0.811, 5.987], [7.568, 8.087, 6.089], [6.368, 3.982, 8.165], [7.666, 4.291, 5.89], [8.212, 8.456, 12.59], [9.73, 7.758, 7.57], [4.394, 1.514, 12.057], [4.166, 2.169, 8.181], [5.835, 0.784, 14.55], [9.373, 4.705, 7.824], [5.536, 1.466, 17.61], [2.866, 1.338, 12.464], [1.709, 0.223, 12.129], [4.89, 8.663, 6.442], [9.39, 7.581, 13.418], [8.661, 0.942, 13.299], [6.727, 6.068, 10.058], [6.479, 9.231, 10.493], [8.504, 2.27, 12.358], [3.679, 10.112, 8.28], [10.27, 10.38, 7.297], [7.247, 10.332, 9.512], [9.988, 9.17, 8.311], [6.169, 7.696, 6.898], [6.127, 0.39, 8.462], [6.955, 7.672, 10.043], [4.193, 4.545, 11.607], [9.416, 6.224, 5.54], [9.2, 7.764, 6.035], [9.606, 3.23, 10.069], [2.574, 4.582, 11.382], [7.095, 8.229, 13.74], [2.242, 7.084, 10.3], [1.552, 8.571, 10.384], [8.571, 9.499, 8.988], [10.389, 3.931, 8.836], [8.151, 7.659, 11.182], [7.887, 1.134, 10.166], [7.108, 3.593, 10.636], [2.494, 9.681, 11.068], [9.963, 1.187, 14.195], [9.216, 4.729, 6.194], [3.746, 9.859, 6.66], [6.428, 7.874, 8.521], [5.076, 3.48, 6.032], [2.205, 9.547, 6.12], [0.645, 10.102, 5.964], [0.906, 2.618, 6.295], [0.977, 9.071, 8.931], [0.717, 1.18, 5.492], [4.705, 4.521, 10.068], [3.995, 2.358, 6.561], [5.842, 6.102, 6.599], [2.51, 2.918, 6.169], [4.596, 0.791, 8.943], [4.616, 1.042, 10.521], [0.59, 2.769, 7.915], [10.373, 3.712, 5.618], [0.455, 5.901, 11.902], [10.183, 8.895, 5.269], [8.591, 10.022, 12.508], [5.604, 10.104, 15.658], [4.684, 5.739, 12.517], [9.702, 4.299, 20.609], [5.064, 2.098, 15.059], [9.812, 5.942, 18.084], [2.453, 6.744, 17.122], [0.953, 0.164, 20.902], [6.202, 8.072, 21.999], [2.698, 2.825, 22.001], [6.202, 9.546, 20.609], [2.288, 1.489, 15.568], [9.591, 9.743, 17.869], [6.202, 1.573, 20.416], [0.662, 0.221, 18.839], [4.252, 10.115, 18.716], [4.45, 1.529, 22.374], [0.952, 1.534, 22.374], [7.444, 0.981, 14.395], [6.65, 2.726, 18.635], [9.702, 2.827, 22.001], [2.703, 9.549, 20.615], [2.674, 4.821, 17.938], [6.199, 2.824, 22.0], [10.069, 9.119, 15.773], [0.952, 6.782, 22.374], [9.705, 8.076, 22.003], [6.044, 9.904, 17.62], [2.702, 1.576, 20.416], [6.131, 4.2, 17.504], [4.452, 0.162, 20.9], [4.45, 5.41, 20.894], [8.188, 7.706, 15.426], [6.205, 6.822, 20.412], [3.558, 4.174, 16.27], [7.948, 1.529, 22.372], [0.849, 0.24, 15.258], [7.945, 5.73, 18.77], [3.719, 2.265, 16.574], [7.953, 6.779, 22.368], [0.951, 5.415, 20.898], [6.133, 6.143, 17.959], [0.948, 3.976, 22.427], [7.822, 0.01, 18.747], [10.332, 4.099, 17.307], [2.153, 2.834, 18.04], [4.45, 3.97, 22.422], [1.025, 7.61, 16.003], [1.03, 5.476, 18.914], [9.708, 1.578, 20.417], [2.703, 8.074, 22.001], [2.131, 9.256, 16.661], [8.503, 2.682, 18.368], [0.035, 7.915, 18.008], [7.782, 8.825, 17.0], [7.95, 3.971, 22.423], [6.867, 6.472, 16.133], [9.704, 9.548, 20.614], [10.045, 1.032, 16.839], [4.356, 5.444, 18.808], [6.201, 4.296, 20.609], [3.104, 8.527, 18.28], [1.521, 9.964, 13.57], [4.453, 6.777, 22.368], [2.701, 6.826, 20.414], [9.712, 6.828, 20.415], [9.744, 6.463, 16.058], [7.951, 5.411, 20.896], [5.013, 7.984, 17.767], [2.699, 4.298, 20.612], [7.952, 0.16, 20.901], [4.454, 9.219, 22.426], [7.95, 9.22, 22.426], [0.954, 9.224, 22.431], [0.041, 2.276, 18.308], [5.316, 0.552, 13.001], [0.788, 3.109, 12.916], [1.356, 7.225, 14.036], [5.785, 4.556, 14.454], [8.782, 3.524, 15.536], [4.285, 8.039, 13.365]]}, "run_times": ["melt and quench of 2 cells with the learned potential PET-MAD, 64 runs (150 atoms): 1,851 to 4,333 s each on 4 vCPUs (AMD EPYC, Intel Xeon).", "r²SCAN relaxation, 127 runs (150 atoms): 107 to 1,980 s each on 16 vCPUs (AMD EPYC, Intel Xeon).", "HSE06 single point, 4 runs (150 atoms): 478 to 861 s each on 16 vCPUs (AMD EPYC, Intel Xeon)."]}